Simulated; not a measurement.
{"formula": "Cd2GeSiP4", "space_group": "I-4", "property": "point defect", "of": {"defect": "Sb on Ge's site"}, "method": {"name": "HSE06 supercell at one k-point, with the atoms held where r²SCAN left them after a search in PBEsol, and corrected for its size", "program": "VASP 6.6.1, with our DFT code for the band gap and the permittivities, and pydefect 0.10.1 for the correction", "known_error": "Twenty donors' levels were 0.13 eV from measured ones on average, but the eight deeper than 0.1 eV were 0.3 off and the worst 1.2."}, "notes": ["Charges from +1 to −1 were calculated, in a supercell of 48 atoms whose images lie 10.5 Å apart. There, at one mean-value k-point, away from Γ, VASP relaxed ten defect structures with PBEsol, and then, with r²SCAN, the best at each charge that the defect held. A relaxation stops, often at its first step in the second functional, once it is predicted to gain under 4 meV more in the first or 8 meV in the second, and that gain is counted. One that runs out of steps may have up to 50 meV left. The size correction (after Kumagai and Oba) uses a static permittivity of 12.5 to 12.8 by axis.", "Only the nearest neighbours are listed, so longer bonds may be left out.", "The remaining notes are on the crystal's structure and ground state.", "The gap in r²SCAN is typically 20 to 30% too narrow, by our tests."], "caution": "Some of these results are doubtful; see the notes after them.", "structure": {"cell": {"a": 5.728, "c": 10.65}, "sites": [["Cd", "2a", 0, 0, 0], ["Cd", "2c", 0, 0.5, 0.25], ["Ge", "2b", 0, 0, 0.5], ["Si", "2d", 0, 0.5, 0.75], ["P", "8g", 0.2101, 0.2561, 0.628]], "relaxed_in": "r²SCAN", "starting_structure": "a calculated one from the Open Quantum Materials Database"}, "values": {"host_band_gap_eV": 2.08, "stable_charges": [1, 0, -1], "transition_levels": [{"charges": "+1/0", "above_valence_band_eV": 1.69, "below_conduction_band_eV": 0.4}, {"charges": "0/-1", "above_valence_band_eV": 1.76, "below_conduction_band_eV": 0.32}]}, "ground_state": {"method": "r²SCAN", "program": "our DFT code", "energy_above_hull_meV_per_atom": 0, "magnetic_order": "none"}, "notes_on_the_results": {"notes": ["VASP then ran HSE06 on three of the defect's structures and on the perfect cell, with the atoms held. Those are the states that were stable in r²SCAN or might become so, and the hybrid hasn't tested any other charge. The valence-band top is the perfect cell's highest level, moved by r²SCAN's step from its k-point to the true top, and the gap of 2.1 eV is HSE06's by our DFT code.", "As the Fermi level rises through the gap, the defect's charge goes from +1 to 0, then −1. (+1/0) lies 1.69 eV above the valence-band top and 0.40 eV below the conduction-band bottom. (0/−1) lies 1.76 eV above the valence-band top and 0.32 eV below the conduction-band bottom.", "Counting from the valence-band top, the study from r²SCAN's energies, in the same gap, has (+1/0) at 1.52 eV; (0/−1) at 1.69 eV.", "At a charge of +1, it has 4 P at 2.49 Å, where Ge had 4 P at 2.34 Å. At a charge of 0, with one unpaired electron and 74% of the atoms' spin on three P and one Sb, it has 4 P at 2.54 to 2.59 Å, where Ge had 4 P at 2.34 Å. At a charge of −1, it has 4 P at 2.56 to 2.65 Å, where Ge had 4 P at 2.34 Å, and lies 0.5 Å off the site, and one P atom has moved 0.7 Å away from the defect's site.", "The charge 0 is stable by only 0.04 eV, which is within this method's error, so it may not be stable at all."]}, "run_times": {"this_property": ["Our DFT code, r²SCAN single point (8 atoms, 4×4×4 k-mesh): 10 s on 4 vCPUs (AMD EPYC).", "Our DFT code, HSE06 single point with band energies (8 atoms, 4×4×4 k-mesh, bands at 1 k-point): 28 s on 16 vCPUs (AMD EPYC).", "Our DFT code, r²SCAN single point with band energies (8 atoms, 5×5×5 k-mesh, bands at 4 k-points): 7 s on 4 vCPUs (AMD EPYC).", "Our DFT code, r²SCAN DFPT Γ-point phonons, permittivity and Born charges with their ground state (8 atoms, 5×5×5 k-mesh, further k-points of its own for the field's response): 30 s on 16 vCPUs (AMD EPYC).", "pydefect, finite-size charge corrections, 14 runs: 2 to 3 s each on 4 vCPUs, summing to 31 s.", "Its runs, timed or not, include those on the perfect crystal, and the semilocal search for the defect's structures."]}}